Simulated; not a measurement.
{"formula": "NbWNi6", "space_group": "Pmm2", "property": "plasma frequency and Fermi velocity", "method": {"name": "r²SCAN", "program": "The DFT code and BoltzTraP2 26.3.1", "known_error": "In our tests on 28 metals, its plasma frequencies missed the measured ones by 13% in the median and were mostly too high, most of all in the magnets Fe and FeSn, at 1.7 and 2.6 times the measured."}, "notes": ["BoltzTraP2 interpolated the bands from 888 irreducible k-points. The sums over the Fermi surface are at 300 K, without spin–orbit coupling. The plasma frequency is Drude's, unscreened. All electrons are taken to have one mean free path λ, which isn't calculated. Correlations that make electrons heavier are left out."], "values": {"plasma_frequency_eV": 3.26, "rms_fermi_velocity_1e5_m_per_s": 2.9, "resistivity_times_mean_free_path_1e-16_ohm_m2": 14.7, "lowest_plasma_frequency_eV": 2.36, "highest_plasma_frequency_eV": 4.24, "resistivity_times_mean_free_path_along_best_axis_1e-16_ohm_m2": 9.03, "resistivity_times_mean_free_path_along_worst_axis_1e-16_ohm_m2": 26.3}, "structure": {"cell": {"a": 4.216, "b": 5.019, "c": 4.459}, "sites": [["Nb", "1a", 0, 0, 0], ["W", "1d", 0.5, 0.5, 0.3026], ["Ni", "1b", 0, 0.5, 0.9859], ["Ni", "1c", 0.5, 0, 0.3312], ["Ni", "2g", 0, 0.2559, 0.4924], ["Ni", "2h", 0.5, 0.254, 0.809]], "relaxed_in": "r²SCAN", "starting_structure": "a calculated one, made by putting other elements into a structure from the Materials Project or the Crystallography Open Database and relaxing it with the learned potential PET-OMat"}, "ground_state": {"method": "r²SCAN", "program": "dft", "energy_above_hull_meV_per_atom": 0, "magnetic_order": "none"}, "notes_on_the_results": {"notes": ["The plasma frequency is 4.24 eV along b, 2.89 along a and 2.36 along c, with a root mean square of 3.26. On their own k-mesh, these sums have 0.57 states per eV and atom at the Fermi level.", "The resistivity times λ is 9.03 × 10⁻¹⁶ Ω m² along b, 18.2 along a and 26.3 along c, with a harmonic mean of 14.7."]}, "run_times": {"this_property": ["r²SCAN single point with band energies (8 atoms, 490 k-points, bands at 144 k-points): 33 s on 4 vCPUs (AMD EPYC).", "r²SCAN single point with band energies, 4 runs (8 atoms, 490 k-points): from 16 s (bands at 320 k-points) to 31 s (bands at 888 k-points) on 16 vCPUs (AMD EPYC), summing to 82 s.", "BoltzTraP2, band interpolation and Boltzmann transport, 3 runs (8 atoms, 5 bands): from 4 s (144 irreducible k-points) to 6 s (888 irreducible k-points) on 4 vCPUs (Intel Xeon), summing to 14 s.", "Together these used 25 vCPU-minutes."]}}